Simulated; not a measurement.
{"material": "Ni₂Ga₃ on c-BN(001)", "family": "contacts to nitride semiconductors", "design": {"semiconductor": "c-BN", "face": "(001)", "contact": "Ni2Ga3"}, "name": "Ni₂Ga₃ on c-BN(001)", "semiconductor": "c-BN", "semiconductor_face": "(001)", "contact": "Ni2Ga3", "contact_structure": "relaxed from COD 7221118", "contact_space_group": "P-3m1", "spin": "none, so any magnetic order is left out", "terminating_element": null, "segregated_element": null, "method": "Periodic cells of alternating semiconductor and contact, each with two interfaces and its own orientation of the contact, which takes the strain. The learned potential PET-MAD chose each cell's endings and arrangement. Our DFT code then relaxed all but the semiconductor's middle in r²SCAN (PAW, 480 eV). A barrier joins r²SCAN's Fermi level to the bulk's HSE06 band edges through the electrostatic potential in that middle, with spin–orbit coupling in the valence edge. It and the interface energy are means of the cell's two interfaces. The interface energy is against the bulk semiconductor and the strained contact, whose strain energy is the learned potential's, at the chemical potentials given, which are in the middle of any range that is left free, and against the pure element for any added atoms. That with no reservoir has each cell at the potentials that favour it least, of those that the two crystals allow. A relaxation has settled once its forces are under 0.12 eV/Å and the next step promises under 0.03 eV, or once they are under 0.35 eV/Å and two steps have gained under 0.03 eV.", "check_against_measurements": {"summary": "This method failed its comparison with measurements on such contacts. Against published electron barriers of 13 contacts on GaN and AlN, it was 1.16 eV off (root mean square), though studies of n-type and p-type layers differ by more than that among themselves. Within one study, the difference between two contacts was 1.00 eV off, which is worse than the 0.42 eV of predicting none. AlGaN₂, BN, most compounds and interface energies are unchecked. That comparison came before the search was made to favour stoichiometric faces, and a rerun of most of its cases was still worse than predicting none. The calculated gaps of GaN and AlN are 3.15 and 5.61 eV, against a measured 3.43 (Liu et al., MRS Proceedings) and 6.02 (Physical Review B 82, 075208, 2010). So these values are this method's, and aren't known to be a real contact's.", "properties": {}}, "notes": ["with one cell, the barrier is that of the arrangement found, and another search could give a different one", "every interface is clean and at 0 K; the search lets the outer 3 to 4 Å of each crystal mix, which for a reactive metal can take up most or all of the contact, as that may be only 11 Å thick", "the search is short and can miss the lowest arrangement, and the barriers have no image lowering or band bending", "the k-mesh is shifted to leave out the zone's centre, so states at a band's very edge aren't sampled; a negative barrier means that the Fermi level lies in the band, and its size is rough", "VASP supplied the band edges' small steps from the k-mesh to the true extrema, and the spin–orbit shift", "in choosing the cells, any more or less N than a stoichiometric face has was priced at whichever end of the semiconductor's range of chemical potentials favours it least"], "electron_barrier_eV": 3.12, "hole_barrier_eV": 2.66, "hse06_band_gap_eV": 5.78, "interface_energy_J_per_m2": 4.52, "interface_energy_with_no_reservoir_J_per_m2": 4.63, "values_are": "means over the cells", "cells_without_a_result": 0, "barrier_standard_error_eV": 0.65, "barrier_standard_error_is": "from the difference between a cell's two interfaces", "chemical_potentials_against_the_elements_eV": {"B": -1.32, "N": -1.32, "Ni": -0.53, "Ga": -0.35}, "cells": [{"contact_face": "(10-10)", "contact_strains_percent": [5.4, -4.7], "area_angstrom2": 39.2, "formula": "B57Ga21N57Ni13", "electron_barrier_eV": 3.12, "hole_barrier_eV": 2.66, "interface_energy_J_per_m2": 4.52, "rough_electron_barriers_at_the_semiconductors_upper_and_lower_faces_from_the_field_in_its_middle_eV": [3.77, 2.47], "k_mesh": [6, 4, 1], "largest_force_eV_per_angstrom": 0.322, "relaxation_settled": true, "thickest_mixed_layer_angstrom": 0.0, "contact_atoms": 34, "contact_atoms_over_3.6_angstrom_from_the_semiconductors": 20, "structure_from_the_learned_potential": {"lattice_angstrom": [[5.11, 0.0, 0.0], [0.0, 7.665, 0.0], [-0.401, -1.447, 29.762]], "species": ["Ga", "Ni", "Ga", "Ni", "Ga", "Ga", "Ga", "Ga", "Ni", "N", "N", "N", "B", "B", "B", "B", "B", "B", "N", "N", "N", "N", "N", "N", "B", "B", "B", "B", "B", "B", "N", "N", "N", "N", "N", "N", "B", "B", "B", "B", "B", "B", "N", "N", "N", "N", "N", "N", "B", "B", "B", "B", "B", "B", "N", "N", "N", "N", "N", "N", "B", "B", "B", "B", "B", "B", "N", "N", "N", "N", "N", "N", "B", "B", "B", "B", "B", "B", "N", "N", "N", "N", "N", "N", "B", "B", "B", "B", "B", "B", "N", "N", "N", "N", "N", "N", "B", "B", "B", "B", "B", "B", "N", "N", "N", "N", "N", "N", "B", "B", "B", "B", "B", "B", "N", "N", "N", "N", "N", "N", "B", "B", "B", "Ga", "Ga", "Ni", "Ga", "Ni", "Ni", "Ni", "Ga", "Ga", "Ga", "Ga", "Ga", "Ga", "Ni", "Ni", "Ni", "Ni", "Ga", "Ga", "Ga", "Ga", "Ga", "Ga", "Ni", "Ni"], "cartesian_positions_angstrom": [[2.619, 4.295, -11.503], [0.045, 4.25, -11.313], [2.59, 0.432, -11.2], [0.017, 0.498, -11.122], [0.867, 6.089, -10.066], [1.068, 2.511, -10.058], [3.882, 3.872, -9.401], [3.875, 0.497, -8.904], [1.289, 0.323, -8.785], [3.833, 2.415, -8.13], [1.278, 2.384, -8.143], [3.825, 5.219, -8.061], [2.554, 2.489, -7.319], [0.001, 2.488, -7.308], [2.411, 0.01, -7.177], [0.145, 0.008, -7.164], [4.849, 5.134, -7.068], [2.804, 5.131, -7.07], [2.523, 3.835, -6.366], [0.023, 3.837, -6.367], [2.536, 6.393, -6.318], [0.023, 6.39, -6.318], [2.557, 1.266, -6.297], [0.001, 1.267, -6.293], [1.276, 3.835, -5.428], [3.828, 3.818, -5.413], [3.833, 1.27, -5.41], [1.281, 1.28, -5.395], [3.835, 6.406, -5.372], [1.281, 6.384, -5.378], [3.837, 5.106, -4.522], [3.833, 2.559, -4.517], [1.28, 2.563, -4.518], [3.835, -0.002, -4.506], [1.278, 5.104, -4.511], [1.28, -0.001, -4.499], [2.557, 0.002, -3.599], [2.55, 2.557, -3.605], [2.56, 5.108, -3.604], [5.115, -0.001, -3.598], [5.119, 2.557, -3.606], [5.112, 5.11, -3.601], [2.555, 1.278, -2.71], [2.555, 3.832, -2.71], [2.555, 6.387, -2.71], [5.11, 1.278, -2.71], [5.11, 3.832, -2.71], [5.11, 6.387, -2.71], [3.832, 6.387, -1.807], [3.832, 1.278, -1.807], [3.832, 3.832, -1.807], [1.278, 6.387, -1.807], [1.278, 1.278, -1.807], [1.278, 3.832, -1.807], [3.832, 7.665, -0.903], [3.832, 2.555, -0.903], [3.832, 5.11, -0.903], [1.278, 7.665, -0.903], [1.278, 2.555, -0.903], [1.278, 5.11, -0.903], [0.0, 5.11, 0.0], [0.0, 0.0, 0.0], [0.0, 2.555, 0.0], [2.555, 5.11, 0.0], [2.555, 0.0, 0.0], [2.555, 2.555, 0.0], [0.0, 6.387, 0.903], [0.0, 1.278, 0.903], [0.0, 3.832, 0.903], [2.555, 6.387, 0.903], [2.555, 1.278, 0.903], [2.555, 3.832, 0.903], [1.278, 3.832, 1.807], [1.278, 6.387, 1.807], [1.278, 1.278, 1.807], [3.832, 3.832, 1.807], [3.832, 6.387, 1.807], [3.832, 1.278, 1.807], [1.278, 5.11, 2.71], [1.278, 7.665, 2.71], [1.278, 2.555, 2.71], [3.832, 5.11, 2.71], [3.832, 7.665, 2.71], [3.832, 2.555, 2.71], [2.558, 2.554, 3.612], [2.555, 5.113, 3.605], [2.555, 0.003, 3.607], [-0.001, 2.555, 3.61], [0.002, 5.116, 3.61], [0.001, 0.001, 3.612], [2.56, 6.394, 4.507], [5.104, 3.833, 4.516], [-0.001, 1.275, 4.519], [-0.003, 6.393, 4.514], [2.554, 3.835, 4.512], [2.555, 1.272, 4.514], [1.283, 6.404, 5.398], [1.279, 3.823, 5.402], [3.828, 1.275, 5.416], [3.826, 3.827, 5.41], [3.831, 6.404, 5.413], [1.282, 1.277, 5.419], [3.827, 2.535, 6.301], [3.828, 5.132, 6.306], [1.283, 5.115, 6.293], [1.274, 2.556, 6.306], [1.279, 7.664, 6.323], [3.828, 0.007, 6.341], [0.024, 5.113, 7.167], [2.534, 5.112, 7.2], [5.1, 2.54, 7.222], [2.552, 2.536, 7.24], [0.01, 0.026, 7.25], [2.544, 0.03, 7.275], [5.042, 3.848, 8.034], [2.601, 3.826, 8.078], [0.011, 1.289, 8.1], [0.037, 6.37, 8.135], [2.515, 1.292, 8.146], [2.545, 6.391, 8.186], [3.83, 4.187, 8.778], [3.878, 6.111, 8.979], [1.271, 6.306, 9.064], [1.222, 3.73, 9.443], [3.82, 1.304, 9.614], [1.225, 1.261, 9.62], [3.623, 4.999, 10.816], [1.224, 5.423, 10.907], [4.657, 7.138, 10.836], [4.784, 2.9, 11.226], [2.3, 7.401, 11.333], [2.251, 2.752, 11.618], [0.226, 4.682, 12.806], [0.158, 0.985, 12.551], [3.623, 2.808, 13.893], [3.638, 6.691, 13.757], [1.134, 2.758, 13.825], [1.165, 6.725, 13.55], [4.658, 4.768, 15.006], [4.735, 0.882, 14.926], [2.152, 4.787, 14.987], [2.175, 0.859, 15.013], [0.381, 6.669, 16.131], [0.362, 2.816, 16.128], [3.662, 4.829, 17.311], [3.675, 0.832, 17.231], [1.098, 4.771, 17.305], [1.135, 0.881, 17.332]]}, "structure_relaxed_in_r2scan": {"lattice_angstrom": [[5.11, 0.0, 0.0], [0.0, 7.665, 0.0], [-0.679, -1.325, 29.687]], "species": ["Ga", "Ni", "Ga", "Ni", "Ga", "Ga", "Ga", "Ga", "Ni", "N", "N", "N", "B", "B", "B", "B", "B", "B", "N", "N", "N", "N", "N", "N", "B", "B", "B", "B", "B", "B", "N", "N", "N", "N", "N", "N", "B", "B", "B", "B", "B", "B", "N", "N", "N", "N", "N", "N", "B", "B", "B", "B", "B", "B", "N", "N", "N", "N", "N", "N", "B", "B", "B", "B", "B", "B", "N", "N", "N", "N", "N", "N", "B", "B", "B", "B", "B", "B", "N", "N", "N", "N", "N", "N", "B", "B", "B", "B", "B", "B", "N", "N", "N", "N", "N", "N", "B", "B", "B", "B", "B", "B", "N", "N", "N", "N", "N", "N", "B", "B", "B", "B", "B", "B", "N", "N", "N", "N", "N", "N", "B", "B", "B", "Ga", "Ga", "Ni", "Ga", "Ni", "Ni", "Ni", "Ga", "Ga", "Ga", "Ga", "Ga", "Ga", "Ni", "Ni", "Ni", "Ni", "Ga", "Ga", "Ga", "Ga", "Ga", "Ga", "Ni", "Ni"], "cartesian_positions_angstrom": [[2.61, 4.314, -11.466], [0.059, 4.293, -11.334], [2.58, 0.449, -11.162], [-0.002, 0.534, -11.098], [0.813, 6.125, -10.052], [1.112, 2.607, -10.039], [3.867, 3.852, -9.422], [3.877, 0.489, -8.893], [1.282, 0.355, -8.788], [3.839, 2.418, -8.141], [1.284, 2.381, -8.138], [3.812, 5.214, -8.054], [2.56, 2.484, -7.33], [0.005, 2.481, -7.321], [2.5, 0.012, -7.205], [0.068, 0.013, -7.184], [4.855, 5.131, -7.087], [2.792, 5.134, -7.076], [2.53, 3.843, -6.357], [0.017, 3.842, -6.363], [2.532, 6.398, -6.32], [0.019, 6.395, -6.323], [2.563, 1.26, -6.304], [0.009, 1.26, -6.295], [1.274, 3.84, -5.436], [3.829, 3.813, -5.421], [3.838, 1.269, -5.425], [1.286, 1.283, -5.414], [3.831, 6.408, -5.384], [1.277, 6.389, -5.397], [3.834, 5.11, -4.521], [3.838, 2.553, -4.526], [1.282, 2.565, -4.518], [3.835, -0.003, -4.506], [1.28, 5.116, -4.516], [1.28, -0.0, -4.503], [2.555, -0.0, -3.602], [2.558, 2.559, -3.614], [2.555, 5.106, -3.605], [5.114, 0.001, -3.602], [5.116, 2.558, -3.614], [5.114, 5.106, -3.606], [2.555, 1.278, -2.71], [2.555, 3.832, -2.71], [2.555, 6.387, -2.71], [5.11, 1.278, -2.71], [5.11, 3.832, -2.71], [5.11, 6.387, -2.71], [3.832, 6.387, -1.807], [3.832, 1.278, -1.807], [3.832, 3.832, -1.807], [1.278, 6.387, -1.807], [1.278, 1.278, -1.807], [1.278, 3.832, -1.807], [3.832, 7.665, -0.903], [3.832, 2.555, -0.903], [3.832, 5.11, -0.903], [1.278, 7.665, -0.903], [1.278, 2.555, -0.903], [1.278, 5.11, -0.903], [0.0, 5.11, 0.0], [0.0, 0.0, 0.0], [0.0, 2.555, 0.0], [2.555, 5.11, 0.0], [2.555, 0.0, 0.0], [2.555, 2.555, 0.0], [0.0, 6.387, 0.903], [0.0, 1.278, 0.903], [0.0, 3.832, 0.903], [2.555, 6.387, 0.903], [2.555, 1.278, 0.903], [2.555, 3.832, 0.903], [1.278, 3.832, 1.807], [1.278, 6.387, 1.807], [1.278, 1.278, 1.807], [3.832, 3.832, 1.807], [3.832, 6.387, 1.807], [3.832, 1.278, 1.807], [1.278, 5.11, 2.71], [1.278, 7.665, 2.71], [1.278, 2.555, 2.71], [3.832, 5.11, 2.71], [3.832, 7.665, 2.71], [3.832, 2.555, 2.71], [2.556, 2.548, 3.614], [2.556, 5.115, 3.616], [2.555, -0.0, 3.611], [-0.0, 2.548, 3.619], [-0.001, 5.111, 3.618], [0.0, -0.001, 3.616], [2.561, 6.395, 4.511], [5.112, 3.831, 4.512], [0.01, 1.268, 4.518], [0.01, 6.39, 4.519], [2.554, 3.831, 4.503], [2.561, 1.269, 4.511], [1.293, 6.388, 5.422], [1.285, 3.822, 5.415], [3.836, 1.272, 5.424], [3.827, 3.821, 5.411], [3.833, 6.388, 5.421], [1.29, 1.278, 5.427], [3.833, 2.538, 6.307], [3.832, 5.117, 6.311], [1.292, 5.106, 6.318], [1.288, 2.562, 6.313], [1.293, 7.653, 6.321], [3.834, -0.006, 6.334], [0.011, 5.095, 7.184], [2.56, 5.092, 7.225], [5.116, 2.531, 7.219], [2.556, 2.527, 7.246], [0.021, 0.022, 7.231], [2.549, 0.023, 7.266], [5.052, 3.841, 8.046], [2.631, 3.81, 8.1], [0.025, 1.272, 8.068], [0.036, 6.368, 8.14], [2.524, 1.275, 8.148], [2.578, 6.396, 8.195], [3.866, 3.942, 8.9], [3.897, 6.307, 9.013], [1.284, 6.332, 9.024], [1.238, 3.748, 9.429], [3.847, 1.304, 9.548], [1.192, 1.283, 9.591], [3.5, 5.073, 10.7], [1.173, 5.549, 10.853], [4.546, 7.177, 10.918], [4.58, 3.019, 11.016], [2.176, 7.553, 11.372], [2.084, 2.732, 11.585], [-0.031, 4.792, 12.676], [-0.111, 1.18, 12.488], [3.372, 2.968, 13.865], [3.387, 6.818, 13.685], [0.891, 2.918, 13.771], [0.869, 6.86, 13.425], [4.403, 4.933, 14.906], [4.497, 1.012, 14.866], [1.873, 4.957, 14.948], [1.905, 0.979, 14.953], [0.054, 6.803, 16.113], [0.088, 2.973, 16.066], [3.396, 4.966, 17.212], [3.399, 1.017, 17.156], [0.848, 4.922, 17.26], [0.871, 1.02, 17.247]]}}], "notes_on_the_results": {"notes": ["the search could add or remove atoms at the chemical potentials given, as if from a reservoir, and the interface energy includes what that gained; had the two crystals been their only source, with pure elements left over, the same cells would give 4.63 J/m², or less if those elements reacted in turn"]}, "run_times": ["structure search with the learned potential PET-MAD (148 atoms): 1,145 s on 16 vCPUs (AMD EPYC).", "r²SCAN relaxation in our DFT code (148 atoms): 265 s on 16 vCPUs (AMD EPYC).", "r²SCAN single point in our DFT code (148 atoms): 625 s on 16 vCPUs (AMD EPYC)."]}